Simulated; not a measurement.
{"material": "Al0.75Sc0.25N with Mg on 2.08% of the cation sites and O on 2.08% of the anion sites, stress-free", "wanted": "its permittivity, stiffness and piezoelectric constants", "series": ["Wurtzites with 1 Mg on cation sites and 1 O on anion sites, in a cell of 48 formula units, stress-free: the host changes", "Al0.75Sc0.25N with 1 X on cation sites and 1 O on anion sites, in a cell of 48 formula units, stress-free: the element X changes", "Al0.75Sc0.25N with n Mg on cation sites and n O on anion sites, in a cell of 48 formula units, stress-free: the number n changes"], "method": "Plane-wave PAW DFT in our DFT code, at 0 K, in a neutral periodic cell of 48 formula units, Al35Sc12MgN47O, with a smooth cutoff centred at 570 eV (510 in HSE06). Structures were searched with the learned potential PET-MAD, and relaxed on the forces of r²SCAN+rVV10. The cations are in one fixed quasi-random arrangement. Vacancies and guest anions are on the lowest sites that a search of the stress-free phase found. The cell's a and c are relaxed, and it keeps its hexagonal shape. Values in r²SCAN, PBEsol, LDA and HSE06 are each relaxed again in that functional, on its own lattice. Gaps are between the last filled and the first empty level on four k-points that include Γ, after a search for lower electronic states. Optical permittivities and Born charges are by perturbation theory, on k-points that our DFT code refines. The ions' harmonic response, the stiffness and the Berry phases are by finite differences on the k-point (¼, ¼, ¼), and in HSE06 on those four points.", "definitions": "Permittivities are relative and at fixed strain, stiffnesses are at fixed field, and piezoelectric constants are the proper ones. All are those of one domain, with no part from moving walls, hopping defects or a change of phase. Axis 3 is c, from a cation to the anion that it bonds along c, and the tensors are averaged about it. d33f = e33/C33 and e31f = e31 − e33·C13/C33 are a clamped film's, kt² = e33²/(e33² + ε₀·ε33·C33), and the sound speed is the longitudinal one at open circuit. The effective polar frequency is that at which one vibration with all the Born charges' strength would give the ions' part of the permittivity. The shifts are means along axis 3, for a field or a strain along it, and linearity is tested only there. Coordinations are Hoppe's effective ones.", "known_errors": ["Mean errors of r²SCAN+rVV10 against measurements at room temperature, with marks that were set beforehand: undoped wurtzites' stiffness, 5% on 15 values (mark 10%); undoped wurtzites' piezoelectric constants, 17% on 6 values (mark 20%); undoped wurtzites' static permittivity, 8% on 5 values (mark 15%); AlScN's stiffness, 5% on 14 values (mark 10%) and 8% on 6 changes with doping (mark 50%); AlScN's piezoelectric constants e, 10% on 11 values (mark 20%) and 22% on 2 changes with doping (mark 50%); AlScN's piezoelectric constants d, 13% on 7 values (mark 30%); d33 in wurtzite alloys other than AlScN, 57% on 4 values (mark 30%), which misses; their gain in d33, 37% on 6 changes with doping (mark 50%); AlN alloys' coupling, 36% on 7 values (mark 30%) and 65% on 2 changes with doping (mark 50%), which misses; AlN alloys' sound speed, 6% on 5 values (mark 7%) and 20% on 3 changes with doping (mark 50%); AlN alloys' static permittivity, 19% on 8 values (mark 20%); wurtzites' optical permittivity, 12% on 11 values (mark 10%) and 37% on 5 changes with doping (mark 50%), which misses.", "For AlN and its alloys alone, the sizes were off by these amounts: static permittivity −35 to +15% (9 values); constants e −13 to +24% (14 values); constants d −22 to +28% (9 values); coupling −4 to +94% (7 values); stiffness −16 to +14% (19 values); optical permittivity −6 to −3% (3 values).", "Most alloys' measured values are films' or resonators', and laboratories differ by up to about half, so that error may not all be the method's. Strained films, GaN's piezoelectric constants and hosts other than AlN, GaN and ZnO weren't checked against measurements.", "Against denser k-meshes, in three alloys, the semilocal permittivities, stiffnesses and e33 moved by 0.2% at most, and the shears' e by under 2%.", "In 8 polar cells VASP, along our DFT code's patterns of shifts, differed on average by 12.6% in the ions' part of ε33, 1.2% in e33 and 0.3% in C33.", "In 12 nitride alloys, the standard deviation between two or three quasi-random arrangements was 0 to 8% in e33, 1 to 12% in d33f and 0 to 5% in ε33."], "phases": {"wurtzite": {"static_permittivity_33": {"r²SCAN+rVV10": 12.01, "r²SCAN": 12.01, "PBEsol": 12.84, "LDA": 12.63, "HSE06": 11.91}, "static_permittivity_11": {"r²SCAN+rVV10": 9.04, "r²SCAN": 9.08, "PBEsol": 9.59, "LDA": 9.39, "HSE06": 8.89}, "optical_permittivity_33": {"r²SCAN+rVV10": 4.96, "r²SCAN": 4.94, "PBEsol": 5.43, "LDA": 5.36, "HSE06": 4.75}, "optical_permittivity_11": {"r²SCAN+rVV10": 4.77, "r²SCAN": 4.75, "PBEsol": 5.18, "LDA": 5.12, "HSE06": 4.58}, "e33_C_per_m2": {"r²SCAN+rVV10": 2.3, "r²SCAN": 2.22, "PBEsol": 2.42, "LDA": 2.55, "HSE06": 2.32}, "e31_C_per_m2": {"r²SCAN+rVV10": -0.74, "r²SCAN": -0.71, "PBEsol": -0.76, "LDA": -0.8, "HSE06": -0.73}, "e15_C_per_m2": {"r²SCAN+rVV10": -0.28, "r²SCAN": -0.27, "PBEsol": -0.29, "LDA": -0.31, "HSE06": -0.28}, "d33_pm_per_V": {"r²SCAN+rVV10": 15.9, "r²SCAN": 14.9, "PBEsol": 19.6, "LDA": 20.8, "HSE06": 16.1}, "d31_pm_per_V": {"r²SCAN+rVV10": -5.9, "r²SCAN": -5.6, "PBEsol": -7.3, "LDA": -7.6, "HSE06": -6.0}, "d15_pm_per_V": {"r²SCAN+rVV10": -2.7, "r²SCAN": -2.6, "PBEsol": -3.1, "LDA": -3.1, "HSE06": -2.6}, "d33f_pm_per_V": {"r²SCAN+rVV10": 9.52, "r²SCAN": 9.1, "PBEsol": 11.1, "LDA": 11.42, "HSE06": 9.67}, "e31f_C_per_m2": {"r²SCAN+rVV10": -1.98, "r²SCAN": -1.87, "PBEsol": -2.18, "LDA": -2.36, "HSE06": -1.99}, "thickness_coupling_kt2_percent": {"r²SCAN+rVV10": 17.1, "r²SCAN": 16.0, "PBEsol": 19.1, "LDA": 20.7, "HSE06": 17.5}, "C33_GPa": {"r²SCAN+rVV10": 242, "r²SCAN": 244, "PBEsol": 218, "LDA": 223, "HSE06": 240}, "C11_GPa": {"r²SCAN+rVV10": 326, "r²SCAN": 325, "PBEsol": 307, "LDA": 321, "HSE06": 328}, "C12_GPa": {"r²SCAN+rVV10": 147, "r²SCAN": 144, "PBEsol": 144, "LDA": 154, "HSE06": 146}, "C13_GPa": {"r²SCAN+rVV10": 130, "r²SCAN": 127, "PBEsol": 128, "LDA": 136, "HSE06": 130}, "C44_GPa": {"r²SCAN+rVV10": 104, "r²SCAN": 104, "PBEsol": 97, "LDA": 101, "HSE06": 106}, "sound_speed_along_c_km_per_s": {"r²SCAN+rVV10": 9.32, "r²SCAN": 9.33, "PBEsol": 8.97, "LDA": 9.05, "HSE06": 9.31}, "gap_eV": {"r²SCAN+rVV10": 3.76, "r²SCAN": 3.8, "PBEsol": 3.29, "LDA": 3.25, "HSE06": 4.71}, "lattice_constants_A": {"r²SCAN+rVV10": [3.222, 5.006], "r²SCAN": [3.225, 5.019], "PBEsol": [3.228, 4.998], "LDA": [3.204, 4.949], "HSE06": [3.223, 5.004]}, "what_explains_them_in_r²SCAN+rVV10": {"c_over_a": 1.554, "mean_u": 0.3908, "least_and_most_buckling_of_a_column_A": [0.34, 0.63], "volume_per_cation_site_A3": 22.5, "density_g_per_cm3": 3.356, "by_element": {"Al": {"coordination": 4.0, "bond_A": 1.901, "bader_charge_e": 2.5, "born_charge_11_33_e": [2.61, 2.72], "shift_against_N_pm_per_MV_per_cm": 0.25, "shift_against_N_pm_per_percent_of_strain": 1.01}, "Sc": {"coordination": 4.0, "bond_A": 2.071, "bader_charge_e": 1.89, "born_charge_11_33_e": [3.01, 3.24], "shift_against_N_pm_per_MV_per_cm": 0.46, "shift_against_N_pm_per_percent_of_strain": 2.45}, "Mg": {"coordination": 4.0, "bond_A": 2.035, "bader_charge_e": 1.7, "born_charge_11_33_e": [1.91, 1.98], "shift_against_N_pm_per_MV_per_cm": 0.3, "shift_against_N_pm_per_percent_of_strain": 1.52}, "N": {"coordination": 3.8, "bond_A": 1.931, "bader_charge_e": -2.34, "born_charge_11_33_e": [-2.7, -2.84]}, "O": {"coordination": 3.6, "bond_A": 1.966, "bader_charge_e": -1.59, "born_charge_11_33_e": [-2.27, -2.56], "shift_against_N_pm_per_MV_per_cm": 0.23, "shift_against_N_pm_per_percent_of_strain": 1.73}}, "largest_shear_stress_that_the_held_shape_leaves_GPa": 0.6, "vacancies'_and_guest_anions'_sites": [{"what": "O", "bonded_sites": ["Al", "Mg", "Sc", "Sc"], "nearest_dopant_A": 2.0}], "effective_polar_frequency_11_33_per_cm": [623, 511], "ions'_part_of_the_permittivity_33": {"linear": 7.04, "between fields of ±1 MV/cm": 7.03}, "with_the_ions_clamped": {"e33_C_per_m2": -0.48, "C33_GPa": 385}, "ions'_part_of_e33_C_per_m2": {"linear": 2.79, "between strains of ±0.5%": 2.79}}}}, "changes": {"from": "AlN with Sc on 25% of the cation sites, stress-free", "the wurtzite phase's static permittivity along c": {"r²SCAN+rVV10": 0.04, "r²SCAN": 0.03, "PBEsol": 0.04, "LDA": 0.05, "HSE06": 0.05, "methods_agree_on_the_sign": "too close to tell"}, "the wurtzite phase's e33, in C/m²": {"r²SCAN+rVV10": 0.05, "r²SCAN": 0.05, "PBEsol": 0.06, "LDA": 0.06, "HSE06": 0.05, "methods_agree_on_the_sign": "yes"}, "the wurtzite phase's d33 with its plane clamped, in pm/V": {"r²SCAN+rVV10": 0.46, "r²SCAN": 0.44, "PBEsol": 0.55, "LDA": 0.58, "HSE06": 0.47, "methods_agree_on_the_sign": "yes"}, "the wurtzite phase's thickness coupling kt², in %": {"r²SCAN+rVV10": 1.0, "r²SCAN": 1.0, "PBEsol": 1.1, "LDA": 1.2, "HSE06": 0.9, "methods_agree_on_the_sign": "yes"}, "the wurtzite phase's C33, in GPa": {"r²SCAN+rVV10": -6, "r²SCAN": -7, "PBEsol": -6, "LDA": -7, "HSE06": -6, "methods_agree_on_the_sign": "yes"}}, "r²SCAN+rVV10_structure_of_the_wurtzite_phase": {"cell_A": [[9.665, 0.0, 0.0], [0.0, 11.161, 0.0], [0.0, 0.0, 10.012]], "fractional_positions": {"Al": "0.9976 0.0054 0.0004; 0.1617 0.2515 0.0022; 0.9990 0.1637 0.2512; 0.1619 0.4101 0.2488; 0.9932 0.0011 0.5021; 0.1541 0.2529 0.5010; 0.9950 0.1687 0.7516; 0.1582 0.4151 0.7529; 0.9998 0.4969 0.9979; 0.1566 0.9246 0.2580; 0.9957 0.4986 0.5065; 0.1553 0.7520 0.5114; 0.9894 0.6630 0.7468; 0.1588 0.9210 0.7489; 0.3308 0.1730 0.2622; 0.5054 0.4102 0.2580; 0.5100 0.2483 0.4991; 0.3322 0.4945 0.0078; 0.5024 0.7482 0.9985; 0.5071 0.9211 0.2584; 0.5103 0.7507 0.5046; 0.5051 0.9127 0.7459; 0.8365 0.2484 0.9999; 0.6701 0.1620 0.2578; 0.6748 0.9980 0.5045; 0.8350 0.2497 0.5037; 0.6760 0.1643 0.7469; 0.8373 0.4155 0.7536; 0.6669 0.5019 0.9977; 0.8349 0.7500 0.9990; 0.8351 0.9198 0.2535; 0.6779 0.5019 0.5053; 0.8352 0.7502 0.5046; 0.6762 0.6703 0.7535; 0.8398 0.9156 0.7486", "Sc": "0.1525 0.7519 0.9854; 0.3319 0.0005 0.0053; 0.5040 0.2541 0.0016; 0.3327 0.9944 0.4849; 0.3286 0.1655 0.7354; 0.5053 0.4182 0.7389; 0.3299 0.6722 0.2412; 0.3275 0.4968 0.4846; 0.3338 0.6673 0.7454; 0.6733 0.9953 0.9931; 0.8381 0.4131 0.2433; 0.6694 0.6712 0.2425", "Mg": "0.9980 0.6687 0.2558", "N": "0.9993 0.0026 0.1920; 0.1645 0.2456 0.1945; 0.9965 0.1637 0.4417; 0.1456 0.4102 0.4366; 0.9980 0.0055 0.6912; 0.1469 0.2564 0.6891; 0.9992 0.1690 0.9429; 0.1665 0.4155 0.9444; 0.0154 0.4994 0.1829; 0.9987 0.6635 0.4607; 0.1450 0.9096 0.4433; 0.9983 0.4985 0.6975; 0.1493 0.7561 0.7056; 0.9819 0.6550 0.9360; 0.1547 0.9282 0.9370; 0.3313 0.0027 0.2256; 0.5021 0.2447 0.2123; 0.3303 0.1830 0.4550; 0.5192 0.4130 0.4506; 0.3328 0.9826 0.6944; 0.5161 0.2406 0.6882; 0.3232 0.1744 0.9438; 0.4993 0.4299 0.9451; 0.3351 0.4844 0.2062; 0.4970 0.7672 0.1862; 0.3312 0.6851 0.4555; 0.5201 0.9107 0.4456; 0.3172 0.4924 0.6891; 0.5174 0.7510 0.6926; 0.3374 0.6597 0.9632; 0.4985 0.9046 0.9335; 0.6679 0.0014 0.2024; 0.8333 0.2340 0.1895; 0.6730 0.1626 0.4479; 0.8349 0.4144 0.4523; 0.6726 0.9981 0.6977; 0.8347 0.2512 0.6936; 0.6798 0.1709 0.9343; 0.8328 0.4138 0.9481; 0.6557 0.4934 0.1857; 0.8383 0.7653 0.1847; 0.6714 0.6651 0.4506; 0.8348 0.9152 0.4453; 0.6858 0.5094 0.6953; 0.8338 0.7537 0.6941; 0.6686 0.6680 0.9478; 0.8511 0.9097 0.9363", "O": "0.1603 0.7717 0.1924"}}, "run_times": ["one phase's search with PET-MAD, and its r²SCAN+rVV10 relaxations in our DFT code, 2 runs (96 atoms): 631 to 896 s each on 8 vCPUs (AMD EPYC, Intel Xeon).", "r²SCAN+rVV10 relaxations and responses to fields and strains, for 1 phase, in our DFT code (96 atoms): 1,102 s on 16 vCPUs (AMD EPYC 9755).", "the phases relaxed again in r²SCAN, in our DFT code, with steps from PET-MAD (96 atoms): 65 s on 8 vCPUs (Intel Xeon).", "r²SCAN relaxations and responses to fields and strains, for 1 phase, in our DFT code (96 atoms): 551 s on 16 vCPUs (Intel Xeon 6975P-C).", "the phases relaxed again in PBEsol, in our DFT code, with steps from PET-MAD (96 atoms): 26 s on 8 vCPUs (AMD EPYC).", "PBEsol relaxations and responses to fields and strains, for 1 phase, in our DFT code (96 atoms): 548 s on 16 vCPUs (Intel Xeon Platinum 8488C).", "the phases relaxed again in LDA, in our DFT code, with steps from PET-MAD (96 atoms): 45 s on 8 vCPUs (Intel Xeon).", "LDA relaxations and responses to fields and strains, for 1 phase, in our DFT code (96 atoms): 438 s on 16 vCPUs (Intel Xeon 6975P-C).", "HSE06 relaxations and responses to fields and strains, for 1 phase, in our DFT code (96 atoms): 131 s on one H100."]}